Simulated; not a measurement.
{"formula": "KCoO2", "space_group": "I-42d", "property": "magnetic ground state among collinear orders", "method": {"name": "r²SCAN+U (U = 2.3 eV on Co)", "program": "dft", "known_error": "On oxides and halides with a U in our tests, it told rightly whether a magnet has a net moment or is an antiferromagnet in 158 of 184, missed measured ordered moments by 0.3 μB on average, and gave an order to 10 of 11 that really have none. Its competing phases and elements may have used one too. Put on one zero, their energies agreed within 0.13 meV per atom in nine of ten, but about one magnetic run in fifty ended in another state."}, "notes": ["The moments are spins alone, and a site's is that within a sphere whose radius is about 0.4 of its atom's shortest bond.", "In our tests on oxides, the gap in r²SCAN with a U missed measured ones by 0.5 eV on average, and was about as often too wide as too narrow."], "caution": "Some of these results are doubtful; see the notes after them.", "structure": {"cell": {"a": 5.784, "c": 7.062}, "sites": [["K", "4a", 0, 0, 0], ["Co", "4b", 0, 0, 0.5], ["O", "8d", 0.3716, 0.25, 0.125]], "relaxed_in": "r²SCAN+U (U = 2.3 eV on Co)", "starting_structure": "a calculated one from the Open Quantum Materials Database"}, "values": {"magnetic_order": "antiferromagnetic", "kind_of_order_is_decided_in_this_method": true, "net_moment_μB_per_formula_unit": 0.0, "site_moments_μB": {"Co": [2.74, -2.74]}, "list_of_orders": [{"order": "the ground state's order (spins opposed in all of the Co–Co pairs at 3.40 Å, none at 5.42 Å and none at 5.80 Å)", "energy_meV_per_magnetic_atom": -286}, {"order": "spins opposed in 3/4 of the Co–Co pairs at 3.40 Å, half at 5.42 Å and half at 5.80 Å", "energy_meV_per_magnetic_atom": -225}, {"order": "spins opposed in half of the Co–Co pairs at 3.40 Å, all at 5.42 Å and none at 5.80 Å", "energy_meV_per_magnetic_atom": -166}, {"order": "spins opposed in half of the Co–Co pairs at 3.40 Å, half at 5.42 Å and all at 5.80 Å", "energy_meV_per_magnetic_atom": -148}, {"order": "parallel spins", "energy_meV_per_magnetic_atom": 0}]}, "ground_state": {"method": "r²SCAN+U", "program": "dft", "energy_above_hull_meV_per_atom": 18}, "notes_on_the_results": {"notes": ["By their coarse meshes of k-points, the list's energies can be several meV off.", "The crystal lies 18 meV per atom above another structure of this formula, a measured one (COD 1527585) in space group P4/nmm.", "Spins are opposed in all of the Co–Co pairs at 3.39 Å. The spins form alternating (110) layers, 2.0 Å apart.", "This is the lowest state found from eight collinear starts. The list's distances and energies, per Co, are from rougher runs with fewer k-points, on the structure relaxed from parallel spins. With the two compared states relaxed and with the full k-points, this state lies 305 meV per Co below parallel spins. The list leaves out further states, from −87 up. In the list, the state at 0 is a metal.", "The electrons with a U may settle in several states, and this is the lowest that a search found in this cell."]}}